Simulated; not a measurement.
{"formula": "Zr3InC", "space_group": "Cmcm", "property": "Bader charges", "method": {"name": "r²SCAN, with Bader's analysis of the density", "program": "our DFT code", "known_error": "In our tests on over 100 crystals, our DFT code's and VASP's mean charges of an element differed by 0.01 e in the median, and by about 0.3 e at most, in perchlorates, where our DFT code's match a calculation with all the electrons."}, "notes": ["Sites are numbered by element in the order of the structure's list, and are given only where an element's atoms differ by 0.05 e or more.", "A Bader charge is not an oxidation state: in a salt it's usually smaller, and in an alloy it also counts how the atoms share the space.", "Our own script averages the atoms' charges, and gives any maximum of the density on a bond between two like atoms of a non-metal or metalloid to those atoms.", "Electrons between the atoms, as in an electride, count as an atom's unless the density has a maximum there."], "caution": "The crystal's structure or ground state is in some doubt; see the notes after the results.", "structure": {"cell": {"a": 3.431, "b": 12.003, "c": 9.305}, "sites": [["Zr", "4c", 0, 0.0355, 0.25], ["Zr", "8f", 0, 0.3765, 0.0387], ["In", "4c", 0, 0.7479, 0.25], ["C", "4a", 0, 0, 0]], "relaxed_in": "r²SCAN", "starting_structure": "a calculated one from the Alexandria database"}, "values": {"mean_charges_e": {"Zr": 1.3, "In": -1.61, "C": -2.3}, "charges_of_unlike_sites_e": {"Zr1": 1.15, "Zr2": 1.38}, "mean_basin_volumes_Å3": {"Zr": 16.7, "In": 30.3, "C": 15.5}}, "ground_state": {"method": "r²SCAN", "program": "our DFT code", "energy_above_hull_meV_per_atom": 0, "magnetic_order": "none"}, "notes_on_the_results": {"notes": ["The remaining notes are on the crystal's structure and ground state.", "Learned potentials relaxed some other structures of this formula and put them higher, and DFT didn't calculate them, so one may still be lower."]}, "run_times": {"this_property": ["Our DFT code, r²SCAN single point with Bader charges (10 atoms, 450 k-points): 35 s on 4 vCPUs (AMD EPYC)."]}}